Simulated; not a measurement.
{"material": "amorphous Ta₀.₈Mg₀.₂O₂.₂ on GaN", "family": "amorphous insulators on GaN and silicon carbide", "design": {"channel": "GaN", "host": "Ta", "guest": "Mg", "share": 0.2, "nitrogen": 0}, "what": "one cell of amorphous Ta₀.₈Mg₀.₂O₂.₂", "formula": "Mg6Ta24O66", "method": "Quenched from the melt with the learned potential PET-MAD, which also gave the vibrations, and relaxed with its cell in r²SCAN (our DFT code). The gap with vibrations is from one snapshot, so its difference from the gap at rest is noisy. A gap is at Γ. It passes over one filled level for every 20 anions, and up to as many empty ones that are spread over fewer than ten atoms. The optical permittivity is from r²SCAN in VASP.", "check_against_measurements": {"summary": "Barriers for holes were compared with 18 photoemission values from three groups, mostly of simple oxides on GaN. A change of insulator within one group's values was 0.63 eV off, against 1.03 eV for predicting no change, but among the metal oxides alone it was hardly better than predicting no change. Barriers for electrons failed the same check (1.6 eV off, no better than no change), and oxynitrides, the interface's own dipole and the other properties are unchecked.", "properties": {"barrier for holes": {"bar": "missed, with an error in a change of 0.63 eV, where 0.5 was allowed and predicting no change gives 1.03", "least_change_taken_as_resolved": "0.65 eV"}}, "failed": {"barrier for electrons": "an error in a change of 1.63 eV, against a bar of 0.50 and 1.60 for predicting no change"}}, "known_limit": "Against 12 measured cases on GaN and SiC, ten of this method's conduction edges were within about 0.8 eV, as often high as low. MgO's was about 3 eV too low, and that of an oxide of Al and Ti 1.5 eV too high. So a change in the barrier for electrons between insulators was no better than predicting none.", "caveats": ["By our own rule, a cell is partly crystallised if its cations' strongest Bragg peak is over half a perfect crystal's. Glassy ones have 0.15 to 0.4 of it, and some lie between.", "The hybrid's gaps of these glasses can miss those of real films by about 2 eV either way. Silica's is 9.9 eV against a measured 8.9 (Afanas'ev and Stesmans, 2000), and MgO's barriers on GaN are 2.3 eV for holes and 0.1 for electrons, against a measured 1.2 and 2.8 (Supardan and colleagues, 2019)."], "quench_ps": 14.4, "partly_crystallised": false, "density_g_cm3": 6.882, "optical_permittivity_zz": 3.911, "gap_ev": {"r2scan": 4.046, "hse06": 5.116, "dielectric_dependent_pbe0": 5.937, "dielectric_dependent_pbe0_with_vibrations": 5.827}, "cations": {"Mg": {"anions_around": 5.333, "median_bond_angstrom": 2.058}, "Ta": {"anions_around": 5.833, "median_bond_angstrom": 1.959}}, "largest_force_left_ev_angstrom": 0.05, "structure_from_learned_potential": {"lattice_angstrom": [[11.051, 0.0, 0.0], [0.0, 11.051, 0.0], [0.0, 0.0, 11.051]], "sites_fractional": [["Mg", 0.9972, 0.4072, 0.465], ["O", 0.2089, 0.5977, 0.4076], ["O", 0.086, 0.9927, 0.276], ["O", 0.3516, 0.1899, 0.9677], ["Ta", 0.1412, 0.9404, 0.8559], ["Ta", 0.5524, 0.6391, 0.9047], ["Ta", 0.4947, 0.3828, 0.4152], ["Ta", 0.9915, 0.9279, 0.4141], ["O", 0.5728, 0.7324, 0.2712], ["O", 0.5108, 0.5621, 0.7253], ["O", 0.8775, 0.2949, 0.3816], ["Ta", 0.8932, 0.3266, 0.2074], ["O", 0.5875, 0.2483, 0.9685], ["O", 0.9172, 0.7877, 0.3199], ["O", 0.9703, 0.2159, 0.1051], ["Ta", 0.6284, 0.1517, 0.0919], ["Ta", 0.3107, 0.0097, 0.6001], ["O", 0.3104, 0.3299, 0.7459], ["Mg", 0.436, 0.5063, 0.1057], ["O", 0.9437, 0.8164, 0.5415], ["O", 0.0467, 0.4113, 0.2746], ["O", 0.2914, 0.0917, 0.4547], ["O", 0.628, 0.4234, 0.5216], ["O", 0.5845, 0.9922, 0.3117], ["O", 0.1691, 0.3719, 0.4926], ["Mg", 0.2511, 0.6922, 0.0448], ["O", 0.557, 0.2828, 0.7257], ["O", 0.3023, 0.8652, 0.1092], ["Ta", 0.876, 0.1579, 0.4922], ["Ta", 0.0599, 0.6161, 0.8583], ["Mg", 0.8092, 0.5583, 0.9865], ["O", 0.6551, 0.7641, 0.9331], ["O", 0.0043, 0.054, 0.5365], ["O", 0.0917, 0.4419, 0.7194], ["Ta", 0.6687, 0.4831, 0.6822], ["Ta", 0.3404, 0.0266, 0.0342], ["O", 0.9756, 0.579, 0.4978], ["Ta", 0.941, 0.0803, 0.9906], ["O", 0.9344, 0.4811, 0.8744], ["O", 0.7863, 0.3646, 0.7189], ["Ta", 0.9516, 0.775, 0.1434], ["O", 0.1516, 0.8428, 0.4273], ["O", 0.3231, 0.9517, 0.8835], ["O", 0.5005, 0.1819, 0.2085], ["O", 0.6144, 0.5574, 0.0653], ["O", 0.9366, 0.9305, 0.0906], ["Ta", 0.6737, 0.6031, 0.2217], ["O", 0.5082, 0.2128, 0.4474], ["O", 0.1422, 0.0457, 0.9948], ["O", 0.5518, 0.4751, 0.2774], ["O", 0.9717, 0.977, 0.854], ["O", 0.344, 0.3639, 0.3202], ["Ta", 0.8445, 0.6841, 0.4849], ["O", 0.2715, 0.5435, 0.1651], ["Ta", 0.2241, 0.893, 0.2673], ["Ta", 0.4374, 0.2942, 0.8615], ["O", 0.4999, 0.9915, 0.5316], ["O", 0.69, 0.5289, 0.8527], ["O", 0.516, 0.0108, 0.0324], ["O", 0.7416, 0.2393, 0.1879], ["O", 0.4961, 0.7154, 0.5103], ["O", 0.86, 0.0421, 0.3663], ["O", 0.6187, 0.0274, 0.7677], ["O", 0.1412, 0.7853, 0.9161], ["O", 0.7727, 0.0797, 0.0089], ["Ta", 0.5721, 0.1218, 0.6462], ["O", 0.7691, 0.5837, 0.3641], ["Ta", 0.2452, 0.4322, 0.6283], ["Mg", 0.566, 0.9083, 0.8855], ["Ta", 0.4116, 0.6995, 0.653], ["O", 0.9608, 0.2141, 0.8651], ["Ta", 0.5618, 0.8426, 0.4026], ["O", 0.4218, 0.6641, 0.0069], ["O", 0.9593, 0.6718, 0.0014], ["O", 0.1211, 0.761, 0.1863], ["Ta", 0.9497, 0.3454, 0.7634], ["O", 0.3154, 0.8378, 0.6161], ["O", 0.0586, 0.6943, 0.7137], ["Ta", 0.4381, 0.082, 0.3398], ["O", 0.3811, 0.8954, 0.3535], ["O", 0.7895, 0.7041, 0.1455], ["O", 0.2668, 0.6044, 0.651], ["O", 0.171, 0.0081, 0.6974], ["O", 0.9597, 0.2813, 0.5974], ["O", 0.7124, 0.818, 0.4647], ["Mg", 0.1205, 0.6968, 0.5427], ["O", 0.3985, 0.1135, 0.6995], ["O", 0.7293, 0.1404, 0.5715], ["Ta", 0.2107, 0.4721, 0.3038], ["O", 0.7564, 0.6139, 0.6203], ["O", 0.3066, 0.0597, 0.2152], ["O", 0.4771, 0.7759, 0.7898], ["O", 0.3963, 0.4465, 0.5352], ["O", 0.8268, 0.4644, 0.1428], ["O", 0.4443, 0.4366, 0.9379], ["O", 0.2003, 0.5624, 0.9181]]}, "structure_after_r2scan": {"lattice_angstrom": [[11.355, -0.359, -0.113], [-0.359, 10.799, -0.06], [-0.113, -0.06, 10.923]], "sites_fractional": [["Mg", 0.9937, 0.4221, 0.4596], ["O", 0.2036, 0.6085, 0.4177], ["O", 0.0934, 0.9983, 0.2826], ["O", 0.3563, 0.1779, 0.9517], ["Ta", 0.1296, 0.9056, 0.8352], ["Ta", 0.5517, 0.6358, 0.9081], ["Ta", 0.4803, 0.4001, 0.4243], ["Ta", 0.9998, 0.9437, 0.4231], ["O", 0.5753, 0.7503, 0.2583], ["O", 0.5162, 0.5508, 0.7312], ["O", 0.8729, 0.3016, 0.3762], ["Ta", 0.8972, 0.3081, 0.1971], ["O", 0.5889, 0.2464, 0.9608], ["O", 0.923, 0.7925, 0.3297], ["O", 0.9735, 0.1948, 0.0972], ["Ta", 0.6173, 0.1414, 0.084], ["Ta", 0.303, 0.9872, 0.5821], ["O", 0.312, 0.3235, 0.7395], ["Mg", 0.4356, 0.5037, 0.1147], ["O", 0.9428, 0.833, 0.5531], ["O", 0.05, 0.4118, 0.2742], ["O", 0.3004, 0.083, 0.4384], ["O", 0.6152, 0.4397, 0.5274], ["O", 0.5831, 0.0013, 0.2928], ["O", 0.1607, 0.3765, 0.4965], ["Mg", 0.2611, 0.6856, 0.0562], ["O", 0.5551, 0.2892, 0.7198], ["O", 0.2993, 0.8591, 0.1153], ["Ta", 0.8677, 0.1642, 0.4862], ["Ta", 0.0657, 0.6186, 0.8738], ["Mg", 0.8084, 0.5559, 0.994], ["O", 0.6536, 0.7687, 0.939], ["O", 0.0012, 0.0776, 0.5401], ["O", 0.0916, 0.4505, 0.73], ["Ta", 0.6714, 0.4816, 0.6911], ["Ta", 0.3214, 0.0091, 0.0136], ["O", 0.9757, 0.5941, 0.5104], ["Ta", 0.9227, 0.0677, 0.9768], ["O", 0.9269, 0.4937, 0.8644], ["O", 0.7802, 0.3601, 0.7208], ["Ta", 0.9605, 0.7746, 0.1527], ["O", 0.1595, 0.8699, 0.4532], ["O", 0.3118, 0.9181, 0.8683], ["O", 0.5066, 0.1972, 0.1994], ["O", 0.6141, 0.5516, 0.0758], ["O", 0.9393, 0.9268, 0.0885], ["Ta", 0.6674, 0.6193, 0.229], ["O", 0.5012, 0.2266, 0.4452], ["O", 0.1556, 0.0282, 0.9779], ["O", 0.537, 0.4899, 0.2866], ["O", 0.9726, 0.9595, 0.8478], ["O", 0.3312, 0.3647, 0.3356], ["Ta", 0.8465, 0.6928, 0.492], ["O", 0.2804, 0.5465, 0.1787], ["Ta", 0.2294, 0.9025, 0.2739], ["Ta", 0.4413, 0.2915, 0.8574], ["O", 0.5111, 0.9944, 0.5127], ["O", 0.6883, 0.53, 0.8626], ["O", 0.5078, 0.0047, 0.0209], ["O", 0.7497, 0.2146, 0.18], ["O", 0.5041, 0.7166, 0.5002], ["O", 0.867, 0.0422, 0.3619], ["O", 0.6156, 0.0301, 0.7594], ["O", 0.1351, 0.7768, 0.9548], ["O", 0.7623, 0.063, 0.9906], ["Ta", 0.5691, 0.1245, 0.6387], ["O", 0.7658, 0.5863, 0.3676], ["Ta", 0.2369, 0.4323, 0.6388], ["Mg", 0.5686, 0.9076, 0.8803], ["Ta", 0.42, 0.6754, 0.6408], ["O", 0.9472, 0.2086, 0.8549], ["Ta", 0.57, 0.8553, 0.4037], ["O", 0.425, 0.6603, 0.0089], ["O", 0.9623, 0.6584, 0.0154], ["O", 0.1211, 0.7611, 0.2094], ["Ta", 0.9414, 0.3486, 0.7616], ["O", 0.333, 0.8207, 0.6077], ["O", 0.086, 0.7419, 0.7392], ["Ta", 0.4444, 0.0879, 0.329], ["O", 0.3845, 0.8902, 0.3491], ["O", 0.7987, 0.6962, 0.1489], ["O", 0.2609, 0.6068, 0.6741], ["O", 0.173, 0.9908, 0.6833], ["O", 0.9509, 0.2995, 0.5932], ["O", 0.717, 0.8263, 0.4614], ["Mg", 0.1313, 0.7091, 0.5553], ["O", 0.3996, 0.098, 0.681], ["O", 0.7216, 0.1442, 0.5587], ["Ta", 0.2078, 0.4764, 0.3143], ["O", 0.7628, 0.6194, 0.6296], ["O", 0.3144, 0.0621, 0.2047], ["O", 0.4846, 0.7621, 0.781], ["O", 0.3884, 0.4844, 0.544], ["O", 0.8464, 0.4403, 0.1216], ["O", 0.4437, 0.4336, 0.9437], ["O", 0.186, 0.5483, 0.9427]]}, "run_times": ["r²SCAN and HSE06 on the channel's crystal in our DFT code (4 atoms): 11 s on 16 vCPUs (Intel Xeon).", "melt, quench and vibrations of the glass with PET-MAD, 6 runs (96 atoms): 1,979 to 2,067 s each on 4 vCPUs (AMD EPYC).", "r²SCAN relaxation of the glass in our DFT code, 6 runs (96 atoms): 147 to 316 s each on 16 vCPUs (AMD EPYC).", "levels of the glass in our DFT code, once with HSE06 and twice with dielectric-dependent PBE0, 6 runs (96 atoms): 260 to 437 s each on 16 vCPUs (AMD EPYC, Intel Xeon).", "melt and quench of the insulator on the channel with PET-MAD, 10 runs (289 atoms): 551 to 1,463 s each on 16 vCPUs (AMD EPYC, Intel Xeon).", "r²SCAN relaxation of the stack in our DFT code, 10 runs (379 atoms): 407 to 1,831 s each on 16 vCPUs (Intel Xeon)."]}